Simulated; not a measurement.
{"formula": "CsNdNb2O7", "space_group": "Pmc2_1", "property": "infrared spectrum", "method": {"name": "r²SCAN, from the harmonic vibrations at Γ and the Born charges", "program": "our DFT code", "known_error": "In our tests of r²SCAN on 200 measured infrared and Raman lines of 41 crystals, half of the frequencies were within 1.6% and nine in ten within 7%, soft ones worst, but no intensity was compared with a measurement; none of those tests used our PAW files with 4f in the core."}, "notes": ["By symmetry, the optical modes are 15A2, seen in Raman spectra alone; and 17A1 + 14B1 + 17B2, seen in both Raman and infrared spectra.", "Only a few kinds of bond are examined in naming a mode's motion, so it may also stretch others.", "The lines are at their harmonic, transverse frequencies. Stability away from Γ wasn't calculated. Intensities are areas, averaged over directions and for a mole of the formula as it's written. A relative one has the largest as 100, and is null where symmetry forbids the line. Brackets give the direction of the field that is absorbed. Only the main shares of the kinetic energy are given.", "The remaining notes are on the crystal's structure and ground state.", "Nd is calculated as trivalent, with its 4f electrons held in the core, so their moment and levels are left out. Its PAW file is pslibrary's, regenerated with an added f projector that was set by agreement with VASP.", "The gap in r²SCAN is usually too narrow, but the 4f levels that are left out, above all Pr's and Tb's, can really lie inside a wide gap, and make the real one narrower still."], "values": {"infrared_active_lines": 48, "strongest_line_cm-1": 216, "its_intensity_km_per_mol": 1990, "total_intensity_km_per_mol": 13756, "highest_polar_longitudinal_frequency_cm-1": 942, "lines": [{"frequency_cm-1": 41, "symmetry": "A2", "relative_intensity": null, "raman_active": true, "kinetic_energy": "Cs 99%"}, {"frequency_cm-1": 48, "symmetry": "A1 (∥ c)", "relative_intensity": 0, "raman_active": true, "kinetic_energy": "Cs 76%"}, {"frequency_cm-1": 59, "symmetry": "B2 (∥ b)", "relative_intensity": 0, "raman_active": true, "kinetic_energy": "Cs 75%"}, {"frequency_cm-1": 62, "symmetry": "B1 (∥ a)", "relative_intensity": 5, "raman_active": true, "kinetic_energy": "Cs 74%"}, {"frequency_cm-1": 82, "symmetry": "B2 (∥ b)", "relative_intensity": 0, "raman_active": true, "kinetic_energy": "Cs 98%"}, {"frequency_cm-1": 87, "symmetry": "A1 (∥ c)", "relative_intensity": 0, "raman_active": true, "kinetic_energy": "Cs 96%"}, {"frequency_cm-1": 102, "symmetry": "B1 (∥ a)", "relative_intensity": 0, "raman_active": true, "kinetic_energy": "Nb 78%, O 22%"}, {"frequency_cm-1": 102, "symmetry": "A2", "relative_intensity": null, "raman_active": true, "kinetic_energy": "Nb 80%, O 19%"}, {"frequency_cm-1": 117, "symmetry": "A1 (∥ c)", "relative_intensity": 4, "raman_active": true, "kinetic_energy": "Nd 64%, O 20%, Nb 16%"}, {"frequency_cm-1": 128, "symmetry": "A2", "relative_intensity": null, "raman_active": true, "kinetic_energy": "Nd 87%"}, {"frequency_cm-1": 128, "symmetry": "B2 (∥ b)", "relative_intensity": 4, "raman_active": true, "kinetic_energy": "Nd 75%"}, {"frequency_cm-1": 131, "symmetry": "B2 (∥ b)", "relative_intensity": 1, "raman_active": true, "kinetic_energy": "Nd 44%, O 32%, Nb 22%"}, {"frequency_cm-1": 137, "symmetry": "A1 (∥ c)", "relative_intensity": 0, "raman_active": true, "kinetic_energy": "Nd 48%, Nb 39%"}, {"frequency_cm-1": 148, "symmetry": "B2 (∥ b)", "relative_intensity": 0, "raman_active": true, "kinetic_energy": "O 65%, Nd 19%"}, {"frequency_cm-1": 149, "symmetry": "A1 (∥ c)", "relative_intensity": 0, "raman_active": true, "kinetic_energy": "Nb 52%, O 33%, Nd 16%"}, {"frequency_cm-1": 154, "symmetry": "A2", "relative_intensity": null, "raman_active": true, "kinetic_energy": "Nb 78%, O 20%"}, {"frequency_cm-1": 156, "symmetry": "B1 (∥ a)", "relative_intensity": 0, "raman_active": true, "kinetic_energy": "O 82%, Nb 16%"}, {"frequency_cm-1": 164, "symmetry": "A1 (∥ c)", "relative_intensity": 0, "raman_active": true, "kinetic_energy": "O 83%"}, {"frequency_cm-1": 165, "symmetry": "A2", "relative_intensity": null, "raman_active": true, "kinetic_energy": "O 87%"}, {"frequency_cm-1": 171, "symmetry": "B1 (∥ a)", "relative_intensity": 0, "raman_active": true, "kinetic_energy": "O 87%"}, {"frequency_cm-1": 181, "symmetry": "B2 (∥ b)", "relative_intensity": 8, "raman_active": true, "kinetic_energy": "Nb 54%, O 43%"}, {"frequency_cm-1": 189, "symmetry": "B1 (∥ a)", "relative_intensity": 0, "raman_active": true, "kinetic_energy": "Nd 48%, Nb 26%, O 26%"}, {"frequency_cm-1": 194, "symmetry": "A1 (∥ c)", "relative_intensity": 0, "raman_active": true, "kinetic_energy": "O 79%, Nd 18%"}, {"frequency_cm-1": 207, "symmetry": "A1 (∥ c)", "relative_intensity": 71, "raman_active": true, "kinetic_energy": "O 73%, Nb 24%"}, {"frequency_cm-1": 212, "symmetry": "B1 (∥ a)", "relative_intensity": 0, "raman_active": true, "kinetic_energy": "O 81%"}, {"frequency_cm-1": 216, "symmetry": "B2 (∥ b)", "relative_intensity": 100, "raman_active": true, "kinetic_energy": "O 74%, Nb 22%"}, {"frequency_cm-1": 218, "symmetry": "A2", "relative_intensity": null, "raman_active": true, "kinetic_energy": "O 92%"}, {"frequency_cm-1": 227, "symmetry": "A2", "relative_intensity": null, "raman_active": true, "kinetic_energy": "O 72%, Nb 26%"}, {"frequency_cm-1": 227, "symmetry": "B2 (∥ b)", "relative_intensity": 2, "raman_active": true, "kinetic_energy": "O 51%, Nb 39%"}, {"frequency_cm-1": 253, "symmetry": "A1 (∥ c)", "relative_intensity": 47, "raman_active": true, "kinetic_energy": "O 88%"}, {"frequency_cm-1": 254, "symmetry": "B1 (∥ a)", "relative_intensity": 0, "raman_active": true, "kinetic_energy": "O 87%"}, {"frequency_cm-1": 266, "symmetry": "B2 (∥ b)", "relative_intensity": 58, "raman_active": true, "kinetic_energy": "O 93%"}, {"frequency_cm-1": 300, "symmetry": "A1 (∥ c)", "relative_intensity": 48, "raman_active": true, "kinetic_energy": "O 82%, Nb 16%"}, {"frequency_cm-1": 309, "symmetry": "A1 (∥ c)", "relative_intensity": 10, "raman_active": true, "kinetic_energy": "O 98%"}, {"frequency_cm-1": 314, "symmetry": "A2", "relative_intensity": null, "raman_active": true, "kinetic_energy": "O 97%"}, {"frequency_cm-1": 339, "symmetry": "B2 (∥ b)", "relative_intensity": 4, "raman_active": true, "kinetic_energy": "O 94%"}, {"frequency_cm-1": 343, "symmetry": "B1 (∥ a)", "relative_intensity": 0, "raman_active": true, "kinetic_energy": "Nb 68%, O 32%"}, {"frequency_cm-1": 349, "symmetry": "A2", "relative_intensity": null, "raman_active": true, "kinetic_energy": "Nb 63%, O 36%"}, {"frequency_cm-1": 351, "symmetry": "B2 (∥ b)", "relative_intensity": 16, "raman_active": true, "kinetic_energy": "O 87%"}, {"frequency_cm-1": 355, "symmetry": "A1 (∥ c)", "relative_intensity": 0, "raman_active": true, "kinetic_energy": "Nb 57%, O 41%"}, {"frequency_cm-1": 355, "symmetry": "B1 (∥ a)", "relative_intensity": 7, "raman_active": true, "kinetic_energy": "O 91%"}, {"frequency_cm-1": 363, "symmetry": "B2 (∥ b)", "relative_intensity": 0, "raman_active": true, "kinetic_energy": "Nb 52%, O 46%"}, {"frequency_cm-1": 365, "symmetry": "A2", "relative_intensity": null, "raman_active": true, "kinetic_energy": "O 95%"}, {"frequency_cm-1": 391, "symmetry": "A2", "relative_intensity": null, "raman_active": true, "kinetic_energy": "O 91%"}, {"frequency_cm-1": 443, "symmetry": "B2 (∥ b)", "relative_intensity": 7, "raman_active": true, "kinetic_energy": "O 97%"}, {"frequency_cm-1": 444, "symmetry": "A1 (∥ c)", "relative_intensity": 0, "raman_active": true, "kinetic_energy": "O 98%"}, {"frequency_cm-1": 445, "symmetry": "A2", "relative_intensity": null, "raman_active": true, "kinetic_energy": "O 98%"}, {"frequency_cm-1": 451, "symmetry": "B1 (∥ a)", "relative_intensity": 25, "raman_active": true, "kinetic_energy": "O 85%"}, {"frequency_cm-1": 481, "symmetry": "A1 (∥ c)", "relative_intensity": 2, "raman_active": true, "kinetic_energy": "O 92%"}, {"frequency_cm-1": 483, "symmetry": "B1 (∥ a)", "relative_intensity": 30, "raman_active": true, "kinetic_energy": "O 97%"}, {"frequency_cm-1": 497, "symmetry": "B2 (∥ b)", "relative_intensity": 0, "raman_active": true, "kinetic_energy": "O 98%"}, {"frequency_cm-1": 524, "symmetry": "B1 (∥ a)", "relative_intensity": 7, "raman_active": true, "kinetic_energy": "O 95%", "motion": "stretches Nb–O"}, {"frequency_cm-1": 547, "symmetry": "A1 (∥ c)", "relative_intensity": 16, "raman_active": true, "kinetic_energy": "O 94%", "motion": "stretches Nb–O"}, {"frequency_cm-1": 548, "symmetry": "A2", "relative_intensity": null, "raman_active": true, "kinetic_energy": "O 99%", "motion": "stretches Nb–O"}, {"frequency_cm-1": 568, "symmetry": "B2 (∥ b)", "relative_intensity": 68, "raman_active": true, "kinetic_energy": "O 99%", "motion": "stretches Nb–O"}, {"frequency_cm-1": 579, "symmetry": "B1 (∥ a)", "relative_intensity": 0, "raman_active": true, "kinetic_energy": "O 96%", "motion": "stretches Nb–O"}, {"frequency_cm-1": 583, "symmetry": "A1 (∥ c)", "relative_intensity": 64, "raman_active": true, "kinetic_energy": "O 97%", "motion": "stretches Nb–O"}, {"frequency_cm-1": 773, "symmetry": "A2", "relative_intensity": null, "raman_active": true, "kinetic_energy": "O 88%", "motion": "stretches Nb–O"}, {"frequency_cm-1": 788, "symmetry": "B2 (∥ b)", "relative_intensity": 11, "raman_active": true, "kinetic_energy": "O 90%", "motion": "stretches Nb–O"}, {"frequency_cm-1": 864, "symmetry": "B1 (∥ a)", "relative_intensity": 71, "raman_active": true, "kinetic_energy": "O 88%", "motion": "stretches Nb–O"}, {"frequency_cm-1": 879, "symmetry": "A2", "relative_intensity": null, "raman_active": true, "kinetic_energy": "O 96%", "motion": "stretches Nb–O"}, {"frequency_cm-1": 894, "symmetry": "B2 (∥ b)", "relative_intensity": 0, "raman_active": true, "kinetic_energy": "O 93%", "motion": "stretches Nb–O"}, {"frequency_cm-1": 942, "symmetry": "A1 (∥ c)", "relative_intensity": 0, "raman_active": true, "kinetic_energy": "O 85%, Nb 15%", "motion": "stretches Nb–O"}]}, "structure": {"cell": {"a": 11.315, "b": 5.441, "c": 5.48}, "sites": [["Cs", "2a", 0, 0.2378, 0], ["Nd", "2b", 0.5, 0.2502, 0.0234], ["Nb", "4c", 0.2985, 0.249, 0.4875], ["O", "2b", 0.5, 0.1774, 0.4601], ["O", "4c", 0.1445, 0.2993, 0.4954], ["O", "4c", 0.3098, 0.0531, 0.1742], ["O", "4c", 0.3556, 0.4674, 0.7571]], "relaxed_in": "r²SCAN", "starting_structure": "a measured one from the Crystallography Open Database"}, "ground_state": {"method": "r²SCAN", "program": "our DFT code", "energy_above_hull_meV_per_atom": 13, "magnetic_order_without_4f_moments": "none"}, "notes_on_the_results": {"notes": ["The Born charges, as means over directions and each element's atoms, are 1.53 for Cs, 3.79 for Nd, 6.17 for Nb and −2.52 for O. A line's dipole needn't follow from the mean Born charges, since their principal values run from 1.31 to 1.90 for Cs and from −5.50 to −1.09 for O."]}, "run_times": {"this_property": ["Our DFT code, r²SCAN DFPT Γ-point phonons, permittivity and Born charges with their ground state (22 atoms, 36 k-points, 144-point k-mesh for the field's response in a reduced basis): 6.1 min on 16 vCPUs (AMD EPYC)."]}}